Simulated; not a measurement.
{"formula": "LiPuCl5", "space_group": "C2/c", "property": "relaxed structure and formation energy", "method": {"name": "r²SCAN+U (U = 1 eV on Pu)", "program": "dft", "known_error": "On 18 oxides and halides of Np and Pu in our tests, each left out of the fit of its elements' energies, it missed measured formation enthalpies by 0.04 eV per atom on average, but, partly against estimated enthalpies, it put some halides 0.05 to 0.27 too low."}, "notes": ["A learned potential took the relaxation's first steps, and DFT finished it. No distortion of lower symmetry was looked for, except any that an order of spins or orbitals brings, so the crystal may be unstable against one.", "The values with spin–orbit coupling rest on a further run, with no atom moved and the spins started along c. All the others leave it out.", "The hull is built from a list of measured and predicted phases of these elements, in the same method. Most of those were relaxed by a learned potential and then loosely by DFT, which in a few left the potential's cell as it was.", "The energies of the metals with a U, and of O₂, F₂ and Cl₂, each have a shift that is fitted to measured formation enthalpies.", "The density takes Pu's mass number as 244.", "A label such as Cl1 counts that element's sites, in the structure's order.", "The formation energy is relative to bcc Li, Pu's fitted energy and Cl₂'s fitted energy.", "Our list of phases has no other structure of this formula, so none was compared.", "The moments on plutonium are the spins alone, without the orbital moment, which opposes the spin and is usually as large or larger. The real moments on plutonium, and their order, may be quite different, or they may vanish.", "Plutonium has no stable isotope, so this crystal is radioactive.", "The formation energy isn't corrected for spin–orbit coupling.", "In our tests on NpO₂ and PuO₂, the gap in r²SCAN+U was 0.9 to 1.4 eV too narrow (against the measured gaps in McCleskey et al., J. Appl. Phys. 113, 013515, 2013).", "r²SCAN+U can choose the wrong magnetic order, or give one to a crystal that really has none."], "caution": "Some of these results are doubtful; see the notes after them.", "structure": {"cell": {"a": 10.42, "b": 9.506, "c": 9.861, "beta": 118.09}, "sites": [["Li", "4e", 0, 0.1352, 0.25], ["Pu", "4c", 0.25, 0.25, 0], ["Cl", "4e", 0, 0.678, 0.25], ["Cl", "8f", 0.1191, 0.2971, 0.1606], ["Cl", "8f", 0.1645, -0.0076, 0.9691]], "relaxed_in": "r²SCAN+U (U = 1 eV on Pu)", "before_relaxation": {"source": "a calculated one from the Alexandria database", "space_group": "C2/c", "cell": {"a": 10.272, "b": 9.968, "c": 9.99, "beta": 118.49}, "sites": [["Li", "4e", 0, 0.1256, 0.25], ["Pu", "4c", 0.25, 0.25, 0], ["Cl", "4e", 0, 0.6773, 0.25], ["Cl", "8f", 0.1206, 0.2867, 0.1626], ["Cl", "8f", 0.1725, 0.0015, 0.9645]]}}, "values": {"formation_energy_eV_per_atom": -2.003, "energy_above_hull_meV_per_atom": 34, "band_gap_eV": 1.45, "gap_is_direct": false, "least_direct_gap_eV": 1.48, "density_g_per_cm3": 3.3, "volume_Å3_per_atom": 30.77, "magnetic_order": "ferromagnetic", "kind_of_order_is_decided_in_this_method": false, "net_moment_μB_per_formula_unit": 4.0, "band_gap_with_spin_orbit_eV": 1.39, "dimensions_of_bonding": 3, "is_polar": false, "nearest_neighbours_Å": {"Li–Cl": 2.36, "Pu–Cl": 2.57}, "neighbours": {"Li": "4 Cl (2 at 2.36 and 2 at 2.39 Å) [LiCl₄ tetrahedron, angles 100 to 118°]", "Pu": "6 Cl (4 at 2.57 and 2 at 2.70 Å) [PuCl₆ octahedron]", "Cl1": "2 Pu at 2.70 Å (151° apart)", "Cl2": "1 Li at 2.39 Å and 1 Pu at 2.57 Å", "Cl3": "1 Li at 2.36 Å and 1 Pu at 2.57 Å"}, "lowest_mixture_of_other_formulas": [{"formula": "Li2PuCl6", "space_group": "P4_2/mnm", "share_of_atoms": 0.643, "formation_energy_eV_per_atom": -2.042, "structure_is_from": "Alexandria"}, {"formula": "PuCl4", "space_group": "I4_1/a", "share_of_atoms": 0.357, "formation_energy_eV_per_atom": -2.027, "structure_is_by_analogy": true}], "energy_above_that_mixture_meV_per_atom": 34}, "notes_on_the_results": {"notes": ["Through its 4 Cl, Li shares corners with 4 Pu. Through its 6 Cl, Pu shares corners with 4 Li and 2 Pu (Pu–Cl–Pu 151°).", "The magnetic order is undecided, since the lowest states are too close to rank with confidence.", "The gap depends on the order: in r²SCAN+U and on the same k-points, another state, with opposed spins and no net moment, has a gap that is 0.12 eV wider.", "Occupations of the f shells' natural orbitals, out of 1 for each spin, with U = 1 eV on Pu: Pu, majority 0.99 × 4, 0.23, 0.18, 0.07 and minority 0.13, 0.11, 0.08, 0.04, 0.03 × 2, 0.00. These 5f orbitals are found without spin–orbit coupling, which would mix them, so the real states are combinations of them.", "The electrons with a U may settle in several states, and this is the lowest that a search found in this cell.", "The band gap is indirect, from Γ to the zone-boundary point k = (0, 1, 0). Both edges of the gap belong to the majority spin. The least direct gap within one spin lies at Γ. Here k is in the reciprocal axes of the conventional cell."]}, "run_times": {"relaxation_and_ground_state": ["The learned potential PET-OMat, first guess at the structure, which DFT may not use (14 atoms): 10 s on 4 vCPUs (AMD EPYC).", "r²SCAN+U single point, 7 runs (14 atoms, spin-polarised): from 16 s (12 k-points, light settings) to 5.4 min (30 k-points) on 4 vCPUs, summing to 9.7 min.", "r²SCAN+U single point, 13 runs (spin-polarised): from 15 s (14 atoms, 48 k-points, light settings) to 2.6 min (28 atoms, 48 k-points) on 16 vCPUs, summing to 10 min.", "r²SCAN+U search for the lowest filling of the orbitals, 2 runs (14 atoms, 9 k-points, spin-polarised, light settings): 35 s to 2.7 min each on 4 vCPUs (Intel Xeon).", "r²SCAN+U relaxation (14 atoms, 30 k-points, spin-polarised, 9 steps): 2.0 min on 16 vCPUs (AMD EPYC).", "r²SCAN+U single point with band energies, 3 runs (14 atoms, spin-polarised): from 22 s (16 k-points, bands at 13 k-points) to 93 s (96 k-points, bands at 73 k-points) on 16 vCPUs, summing to 2.5 min.", "r²SCAN+U+SOC single point with band energies (14 atoms, 16 k-points, bands at 13 k-points): 81 s on 16 vCPUs (AMD EPYC).", "Together these used 5.1 vCPU-hours."]}}